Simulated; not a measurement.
{"material": "amorphous SiO₂/largely crystalline HfO₂ with an oxide layer of Th", "family": "dipole layers between amorphous silica and largely crystalline hafnia", "design": {"dopant": "Th", "codopant": null, "share": 50}, "added_cations_1e14_per_cm2": {"Th": 7.26}, "method": "Learned potentials made this structure. NEP89 quenched the two films, and PET-MAD relaxed them, and then, with every mass set to 25 u, melted the middle of the stack at 5000 K, held it at 3200 K for 4.5 ps, cooled it to 1400 K in 9 ps and then to 100 K, and relaxed it. r²SCAN at 500 eV (PAW, Γ point, dipole correction) then relaxed it for up to 12 steps, towards 0.12 eV/Å. Atoms tagged 0 stayed where the potentials put them, and those tagged 2 moved as one body. The undoped stacks' and crystalline oxides' values were calculated beforehand in the DFT code, with the same PAW files. A threshold shift is the vacuum step of a blank, which is the same stack with a layer of HfO₂, less this stack's.", "check_against_measurements": "This method missed its check: for six elements, differences between mean shifts were 0.32 V off, where 0.25 was allowed and predicting no change gives 0.44. That supports a large change's direction, and not its size. The other quantities are unchecked. No measured shift was compared for Th.", "limits": "There is no silicon channel, gate metal or fixed charge, and the layer was put at the interface by hand. The potentials have no explicit long-range electrostatics. PET-MAD's energies favour large dipoles more than r²SCAN's do, so it probably exaggerates differences between layers. The slab's free faces can set its gap. The melt's height is fixed by an assumed volume for each oxide, which the added thickness mostly repeats.", "note": "This is one small glass. Its step scatters from glass to glass by 0.6 to 1.2 V, depending on the layer, so only the mean of many is a prediction. A state's shares are as the DFT code divides it among the atoms, and another division would give other shares.", "zero_of_the_shifts": "The blank only adds HfO₂ to HfO₂, which should shift nothing, yet its vacuum step lies 0.26 ± 0.05 V from that of the stack with no layer, for an unknown cause. So the zero of these shifts is unsure by about that much, and those from the blank were mostly more negative than the measured ones.", "threshold_shift_of_all_cells_V": {"mean": -0.469, "standard_error": 0.066, "cells": 127, "mean_from_the_stack_with_no_layer": -0.197}, "r2SCAN": {"vacuum_step_hafnia_less_silica_eV": -1.643, "slab_gap_eV": 4.289, "highest_filled_state_shares": {"O": 0.95, "Si": 0.0, "Hf": 0.04, "Th": 0.0}, "lowest_empty_state_shares": {"O": 0.42, "Si": 0.0, "Hf": 0.55, "Th": 0.02}, "threshold_shift_V": -0.037, "largest_force_left_eV_per_angstrom": 0.101, "dopants": {"Th": {"effective_coordination_number": 5.85, "oxygen_bond_angstrom": 2.356, "share_of_its_oxygens_on_Si": 0.38, "share_of_its_oxygens_on_Hf": 0.65}}, "Si_O_Si_bridges": 41, "oxygens_on_one_Si": 14, "O_O_bonds": 0}, "structure_from_the_learned_potentials": {"cell_angstrom": [10.5, 10.5, 30.0], "elements": "O O Si O O Si O Si Si O O O Si O O O O O O O O O O Si O O O O O Si Si O Si Si O O O O Si O O O O Si Si O Si Si Si O O Si Si O Si O O O Si O O O Si O Si O O Si O O O Si O O Hf O O O Hf O Hf O O O O O O Hf O O Hf O O O O O Hf O Hf O Hf O Hf O Hf Hf O Hf Hf Hf O Hf O O Hf O O Hf O Hf O Hf O O O O O O O O Hf Hf O Hf O O O O Hf O Hf O O O O Th O O Th Th O O O O O O O Th O O Th Th O Th O O O Th", "tags": "101110010000011110111100011001100101111000100010100000101101001000011010121221211211122112111121122211222212222121212122112212211112111222211212111111111111111111111111", "positions_angstrom": [[6.392, 7.077, 11.151], [4.267, 9.809, 8.916], [1.848, 1.06, 11.886], [9.686, 8.776, 16.636], [0.998, 10.292, 12.379], [1.011, 0.326, 6.869], [6.202, 9.382, 6.996], [7.354, 0.124, 12.148], [4.406, 6.244, 7.337], [1.91, 1.123, 5.767], [3.037, 5.492, 7.728], [6.726, 3.792, 5.308], [10.164, 8.204, 6.756], [1.207, 6.637, 10.019], [7.125, 10.435, 15.611], [2.737, 1.503, 13.185], [8.274, 3.392, 11.88], [7.624, 4.59, 7.726], [2.36, 8.825, 10.313], [8.542, 0.566, 13.146], [0.904, 2.348, 11.515], [2.694, 0.803, 10.521], [8.337, 10.475, 7.986], [10.288, 6.881, 9.297], [7.386, 8.302, 9.035], [1.927, 3.896, 9.486], [7.829, 9.21, 11.486], [5.408, 3.419, 7.59], [9.9, 5.67, 8.292], [2.218, 7.399, 11.026], [5.044, 6.78, 12.052], [10.489, 1.35, 7.574], [3.357, 1.663, 6.294], [1.666, 3.782, 11.06], [8.288, 2.269, 6.654], [0.631, 4.839, 11.661], [3.018, 3.76, 11.996], [4.369, 3.119, 14.342], [7.667, 7.892, 10.559], [9.252, 4.658, 5.804], [2.946, 2.609, 7.575], [0.332, 9.541, 6.143], [5.384, 5.427, 12.876], [2.288, 4.052, 7.903], [7.985, 3.82, 6.336], [8.599, 2.178, 9.29], [7.679, 2.657, 10.565], [4.647, 9.438, 7.375], [2.773, 10.087, 9.449], [0.233, 6.815, 6.121], [1.908, 10.267, 8.093], [6.268, 4.406, 8.579], [8.918, 1.454, 7.892], [4.84, 5.424, 5.972], [1.24, 2.574, 17.243], [10.433, 8.205, 8.37], [1.536, 7.693, 12.48], [6.536, 3.708, 9.994], [7.622, 9.087, 7.649], [9.098, 7.073, 10.441], [4.16, 0.255, 6.522], [5.475, 5.844, 8.546], [1.091, 8.981, 13.361], [4.175, 7.852, 7.128], [10.364, 5.351, 6.759], [8.543, 8.26, 6.596], [1.026, 4.237, 6.902], [2.98, 3.116, 13.525], [4.707, 7.998, 13.073], [4.233, 2.712, 5.378], [5.988, 10.482, 13.009], [5.255, 3.833, 5.993], [10.142, 5.771, 19.075], [6.681, 0.653, 24.632], [6.923, 2.98, 20.522], [6.684, 4.152, 24.642], [1.43, 0.651, 24.632], [0.2, 3.78, 16.789], [2.726, 9.393, 24.263], [0.182, 9.423, 18.989], [4.331, 6.046, 20.393], [9.451, 2.401, 22.873], [5.291, 0.301, 21.037], [8.137, 0.328, 20.528], [3.327, 6.025, 15.618], [9.123, 7.653, 24.684], [6.729, 5.899, 22.68], [4.855, 6.784, 16.536], [5.353, 4.266, 21.047], [6.726, 9.403, 22.675], [1.038, 5.87, 20.536], [0.685, 0.699, 20.932], [10.112, 8.862, 14.024], [6.077, 9.816, 18.678], [6.73, 2.409, 22.678], [2.674, 4.646, 20.256], [1.542, 5.325, 16.012], [1.478, 5.897, 22.68], [2.728, 2.397, 24.266], [6.682, 7.654, 24.633], [6.808, 9.261, 20.52], [0.036, 5.945, 14.874], [7.977, 9.399, 24.258], [4.198, 9.395, 22.873], [0.064, 0.651, 23.158], [7.978, 2.399, 24.262], [8.101, 8.102, 19.576], [7.978, 5.9, 24.265], [2.727, 5.895, 24.268], [0.063, 7.65, 23.159], [3.871, 7.647, 24.69], [4.404, 0.472, 19.244], [3.876, 4.145, 24.692], [8.797, 0.991, 17.608], [5.312, 7.647, 23.162], [0.173, 7.694, 21.017], [4.2, 5.897, 22.879], [9.636, 0.911, 19.459], [1.43, 7.647, 24.635], [0.067, 4.15, 23.163], [3.454, 2.174, 19.642], [1.509, 9.16, 20.551], [9.122, 0.647, 24.684], [9.449, 9.401, 22.867], [8.077, 5.481, 13.975], [3.87, 0.642, 24.686], [1.48, 2.407, 22.679], [2.629, 7.294, 20.409], [0.326, 4.061, 21.101], [2.793, 9.782, 19.102], [6.747, 0.78, 17.338], [5.317, 4.149, 23.166], [2.591, 3.49, 17.089], [1.811, 2.725, 20.594], [5.852, 5.024, 16.103], [4.203, 2.4, 22.879], [1.476, 9.398, 22.676], [9.126, 4.148, 24.686], [5.312, 0.647, 23.16], [5.426, 7.652, 20.984], [9.543, 7.614, 18.405], [1.433, 4.15, 24.641], [8.781, 2.818, 19.729], [9.45, 5.9, 22.876], [6.238, 7.792, 15.414], [4.891, 3.528, 17.712], [4.673, 1.118, 17.232], [8.948, 2.739, 14.812], [8.615, 7.375, 15.069], [9.925, 4.172, 13.335], [6.85, 4.396, 19.01], [7.005, 1.261, 11.045], [6.835, 2.749, 16.697], [3.923, 8.641, 16.584], [2.159, 9.274, 14.577], [4.611, 5.979, 18.427], [1.057, 1.143, 16.492], [1.744, 9.163, 16.897], [8.503, 6.381, 17.101], [3.656, 6.651, 11.152], [8.619, 4.164, 17.78], [6.383, 3.991, 14.125], [6.057, 1.961, 19.138], [9.314, 0.593, 15.159], [1.734, 3.816, 14.34], [0.815, 2.293, 18.828], [1.252, 7.019, 17.237], [4.874, 9.535, 14.553]]}, "structure_after_r2SCAN": {"cell_angstrom": [10.5, 10.5, 30.0], "elements": "O O Si O O Si O Si Si O O O Si O O O O O O O O O O Si O O O O O Si Si O Si Si O O O O Si O O O O Si Si O Si Si Si O O Si Si O Si O O O Si O O O Si O Si O O Si O O O Si O O Hf O O O Hf O Hf O O O O O O Hf O O Hf O O O O O Hf O Hf O Hf O Hf O Hf Hf O Hf Hf Hf O Hf O O Hf O O Hf O Hf O Hf O O O O O O O O Hf Hf O Hf O O O O Hf O Hf O O O O Th O O Th Th O O O O O O O Th O O Th Th O Th O O O Th", "tags": "101110010000011110111100011001100101111000100010100000101101001000011010121221211211122112111121122211222212222121212122112212211112111222211212111111111111111111111111", "positions_angstrom": [[6.421, 6.858, 11.002], [4.267, 9.809, 8.916], [1.872, 0.992, 11.854], [9.83, 8.117, 16.579], [0.968, 10.244, 12.323], [1.011, 0.326, 6.869], [6.202, 9.382, 6.996], [7.235, 0.07, 12.107], [4.406, 6.244, 7.337], [1.91, 1.123, 5.767], [3.037, 5.492, 7.728], [6.726, 3.792, 5.308], [10.164, 8.204, 6.756], [1.22, 6.587, 9.932], [7.542, 9.682, 15.344], [2.821, 1.294, 13.138], [8.23, 3.29, 11.826], [7.624, 4.59, 7.726], [2.411, 8.752, 10.291], [8.549, 0.565, 12.912], [0.985, 2.343, 11.542], [2.68, 0.761, 10.48], [8.337, 10.475, 7.986], [10.288, 6.881, 9.297], [7.386, 8.302, 9.035], [2.019, 3.856, 9.497], [7.648, 9.095, 11.526], [5.408, 3.419, 7.59], [9.9, 5.67, 8.292], [2.241, 7.299, 10.952], [5.064, 6.608, 11.907], [10.489, 1.35, 7.574], [3.357, 1.663, 6.294], [1.879, 3.72, 11.078], [8.288, 2.269, 6.654], [0.968, 4.869, 11.701], [3.236, 3.532, 11.983], [4.468, 2.864, 14.39], [7.635, 7.814, 10.532], [9.252, 4.658, 5.804], [2.946, 2.609, 7.575], [0.332, 9.541, 6.143], [5.375, 5.25, 12.724], [2.288, 4.052, 7.903], [7.985, 3.82, 6.336], [8.599, 2.178, 9.29], [7.613, 2.572, 10.515], [4.647, 9.438, 7.375], [2.771, 10.036, 9.434], [0.233, 6.815, 6.121], [1.908, 10.267, 8.093], [6.268, 4.406, 8.579], [8.918, 1.454, 7.892], [4.84, 5.424, 5.972], [1.289, 1.998, 16.984], [10.433, 8.205, 8.37], [1.507, 7.608, 12.38], [6.499, 3.662, 9.978], [7.622, 9.087, 7.649], [9.115, 7.073, 10.452], [4.16, 0.255, 6.522], [5.475, 5.844, 8.546], [1.2, 8.921, 13.271], [4.175, 7.852, 7.128], [10.364, 5.351, 6.759], [8.543, 8.26, 6.596], [1.026, 4.237, 6.902], [3.111, 2.879, 13.51], [4.812, 7.875, 12.864], [4.233, 2.712, 5.378], [5.964, 10.538, 13.09], [5.255, 3.833, 5.993], [10.156, 4.996, 18.736], [6.771, -0.058, 24.239], [6.93, 2.2, 20.055], [6.774, 3.441, 24.249], [1.52, -0.061, 24.24], [0.232, 3.176, 16.556], [2.815, 8.682, 23.871], [0.213, 8.852, 18.753], [4.429, 5.324, 20.035], [9.541, 1.689, 22.48], [5.292, -0.377, 20.612], [8.072, -0.226, 20.107], [3.395, 5.364, 15.482], [9.212, 6.941, 24.292], [6.819, 5.188, 22.288], [4.892, 6.25, 16.321], [5.444, 3.537, 20.684], [6.816, 8.691, 22.282], [1.154, 5.142, 20.122], [0.737, 0.034, 20.622], [10.331, 8.851, 14.149], [6.163, 9.055, 18.274], [6.82, 1.698, 22.286], [2.793, 3.931, 19.887], [1.58, 4.83, 15.979], [1.568, 5.185, 22.288], [2.818, 1.685, 23.874], [6.772, 6.942, 24.241], [6.839, 8.572, 20.155], [0.15, 5.64, 14.866], [8.067, 8.688, 23.866], [4.288, 8.684, 22.48], [0.154, -0.061, 22.766], [8.068, 1.687, 23.87], [8.203, 7.425, 19.421], [8.068, 5.188, 23.873], [2.816, 5.183, 23.875], [0.153, 6.938, 22.767], [3.961, 6.935, 24.298], [4.475, -0.252, 18.778], [3.966, 3.434, 24.3], [8.975, 0.422, 17.295], [5.402, 6.936, 22.77], [0.249, 6.965, 20.566], [4.29, 5.186, 22.487], [9.698, 0.338, 19.19], [1.519, 6.935, 24.243], [0.156, 3.439, 22.77], [3.522, 1.43, 19.161], [1.609, 8.457, 20.186], [9.212, -0.064, 24.291], [9.539, 8.689, 22.474], [8.162, 5.404, 13.707], [3.96, -0.07, 24.293], [1.57, 1.695, 22.286], [2.739, 6.597, 20.116], [0.459, 3.348, 20.722], [2.815, 9.123, 18.712], [6.964, 0.048, 17.052], [5.407, 3.438, 22.774], [2.634, 2.912, 16.872], [1.97, 2.027, 20.235], [6.124, 4.514, 15.858], [4.292, 1.688, 22.486], [1.566, 8.686, 22.284], [9.216, 3.436, 24.294], [5.402, -0.064, 22.768], [5.509, 6.962, 20.616], [9.683, 6.939, 18.281], [1.523, 3.438, 24.248], [8.798, 2.23, 19.341], [9.54, 5.188, 22.484], [6.216, 7.376, 15.279], [4.982, 2.813, 17.031], [4.839, 0.253, 16.644], [8.895, 2.803, 14.63], [8.528, 7.217, 15.015], [10.056, 4.158, 13.185], [6.764, 3.607, 18.527], [6.895, 1.18, 10.95], [6.96, 1.943, 16.224], [3.83, 7.994, 16.332], [2.408, 9.1, 14.351], [4.678, 5.31, 18.098], [1.109, 0.636, 16.122], [1.643, 8.614, 16.591], [8.465, 5.943, 16.915], [3.648, 6.496, 11.045], [8.562, 3.695, 17.334], [6.566, 3.763, 13.735], [6.072, 1.207, 18.617], [9.377, 0.571, 14.884], [1.769, 3.494, 14.221], [0.901, 1.609, 18.534], [1.36, 6.446, 17.292], [4.876, 9.237, 14.531]]}, "run_times": ["melt and quench of 2 cells with the learned potential PET-MAD, 64 runs (168 atoms): 2,776 to 5,001 s each on 4 vCPUs (AMD EPYC, Intel Xeon).", "r²SCAN relaxation, 127 runs (168 atoms): 162 to 802 s each on 16 vCPUs (AMD EPYC, Intel Xeon).", "HSE06 single point, 4 runs (168 atoms): 509 to 933 s each on 16 vCPUs (AMD EPYC, Intel Xeon)."]}